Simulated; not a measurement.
{"formula": "LiCu3MnSe4", "space_group": "P-43m", "property": "plasma frequency and Fermi velocity", "method": {"name": "r²SCAN", "program": "The DFT code and BoltzTraP2 26.3.1", "known_error": "In our tests on 28 metals, its plasma frequencies missed the measured ones by 13% in the median and were mostly too high, most of all in the magnets Fe and FeSn, at 1.7 and 2.6 times the measured."}, "notes": ["BoltzTraP2 interpolated the bands from 285 irreducible k-points. The sums over the Fermi surface are at 300 K, without spin–orbit coupling. The plasma frequency is Drude's, unscreened. All electrons are taken to have one mean free path λ, which isn't calculated. Correlations that make electrons heavier are left out.", "These are the figures of the magnetic order that is given, and can change much with that order.", "The remaining notes are on the crystal's structure and ground state.", "r²SCAN can give a metal moments that are too large, or that the real one lacks, and can choose the wrong order."], "caution": "The crystal's structure or ground state is in some doubt; see the notes after the results.", "values": {"plasma_frequency_eV": 2.02, "rms_fermi_velocity_1e5_m_per_s": 2.73, "resistivity_times_mean_free_path_1e-16_ohm_m2": 36.3, "spin_polarisation_of_current_percent": 100}, "structure": {"cell": {"a": 5.675}, "sites": [["Li", "1a", 0, 0, 0], ["Cu", "3c", 0, 0.5, 0.5], ["Mn", "1b", 0.5, 0.5, 0.5], ["Se", "4e", 0.2547, 0.2547, 0.2547]], "relaxed_in": "r²SCAN", "starting_structure": "a calculated one from the Open Quantum Materials Database"}, "ground_state": {"method": "r²SCAN", "program": "dft", "energy_above_hull_meV_per_atom": 35, "magnetic_order": "ferromagnetic"}, "notes_on_the_results": {"notes": ["The mean plasma frequency is 2.02 eV for the majority spin and 0.05 eV for the minority spin, which add in squares. In these sums the two spins have 0.42 and 0.00 states per eV and atom. With one relaxation time, the current's spin polarisation is 100%, in favour of the majority spin.", "The remaining notes are on the crystal's structure and ground state.", "The Mn ions lie on a symmetry axis and, by a rough count from the net moment, may have their d level partly filled. Uniform strains that split it led to no clearly lower state, but no run started from a Jahn–Teller distortion that alternates from ion to ion. So r²SCAN could have missed a gap that needs such a distortion, or an order of the orbitals or charges."]}, "run_times": {"this_property": ["r²SCAN single point with band energies (9 atoms, 500 k-points, bands at 28 k-points, spin-polarised): 57 s on 4 vCPUs (Intel Xeon).", "r²SCAN single point with band energies, 6 runs (9 atoms, 500 k-points, spin-polarised): from 15 s (bands at 55 k-points) to 79 s (bands at 320 k-points) on 16 vCPUs (Intel Xeon), summing to 5.4 min.", "BoltzTraP2, band interpolation and Boltzmann transport, 4 runs (9 atoms, 11 bands): from 4 s (28 irreducible k-points) to 6 s (285 irreducible k-points) on 4 vCPUs (AMD EPYC), summing to 21 s.", "Together these used 92 vCPU-minutes."]}}